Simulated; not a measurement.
{"formula": "B4C", "space_group": "Cm", "property": "the gap and the moments in a hybrid functional", "method": {"name": "a hybrid functional, starting from the crystal as relaxed in r²SCAN", "program": "dft", "settings": {"hybrid": "r2SCAN0"}, "run_in": "r²SCAN0", "as_run": ["The DFT code calculated the crystal as relaxed in r²SCAN, with no atom moved, in r²SCAN0, which has 25% exact exchange at every range, with the rest of exchange and correlation from r²SCAN."], "in_general": "Bands and any moments are made self-consistent in the hybrid from the ground state's magnetic order, with atoms held and without spin–orbit coupling. The less a crystal screens, the more exact exchange it needs. In our tests against 125 nonmagnetic solids' measured gaps, HSE06 was mostly nearer where PBE0 gave under 5 eV, which averaged 0.5 too wide. PBE0 was nearer above. Beyond 6.5 eV both fell short. The DFT code gives the levels and the moments, and our own scripts find the band edges among them.", "caveats": ["Real boron carbide has mostly B₁₁C icosahedra and C–B–C chains, and is rhombohedral because the C takes different places in different icosahedra. In this ordered monoclinic model it always takes the same."]}, "notes": ["The DFT code calculated the crystal as relaxed in r²SCAN, with no atom moved, in r²SCAN0, which has 25% exact exchange at every range, with the rest of exchange and correlation from r²SCAN."], "values": {"band_gap_by_r²SCAN0_in_eV": 4.68}, "structure": {"cell": {"a": 8.753, "b": 5.594, "c": 5.045, "beta": 118.8}, "sites": [["B", "2a", 0, 0, 0], ["B", "2a", 0.1852, 0, 0.6568], ["B", "2a", 0.3834, 0, 0.6312], ["B", "2a", 0.6939, 0, 0.8083], ["B", "4b", 0.0249, 0.1625, 0.324], ["B", "4b", 0.1327, 0.2568, 0.1185], ["B", "4b", 0.2509, 0.2543, 0.5141], ["B", "4b", 0.3566, 0.161, 0.304], ["C", "2a", 0.1965, 0, 0.9944], ["C", "2a", 0.5729, 0, 0.9232], ["C", "2a", 0.8177, 0, 0.701]], "relaxed_in": "r²SCAN", "starting_structure": "a calculated one from the Materials Project"}, "notes_on_the_results": {"notes": ["Band gap (r²SCAN0): 4.68 eV, indirect, from the zone-boundary point k = (1, 0, 0) to the zone-boundary point k = (0, 0, 0.5). The least direct gap is 4.98 eV, at the zone-boundary point k = (1, 0, 0). r²SCAN's own gap is 3.22 eV, and its least direct gap is 3.48 eV. Here k is in the reciprocal axes of the conventional cell."]}, "run_times": {"this_calculation": ["r²SCAN0 single point with band energies (15 atoms, 60 k-points, bands at 4 k-points): 15 s on 16 vCPUs (Intel Xeon)."]}}